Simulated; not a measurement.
{"conductor": "NiAl (CsCl type)", "space_group": "Pm-3m (221)", "shape": "a free-standing (110) film", "atoms_in_the_bare_cut's_repeat": "Al15Ni15", "cover_on_the_upper_face": "H", "nominal_thickness_nm_at_r²SCAN's_lattice": 3.04, "series": ["The (110) films of NiAl (CsCl type), with H on the upper face", "Covers on the 3.04 nm (110) film of NiAl (CsCl type)"], "about": "The ballistic conductance counts the channels that are open along the current, with the atoms at rest. It's the most that this perfect periodic structure could pass, with ideal contacts, and isn't a resistivity: a real line conducts far less once it's longer than a mean free path, and roughness can scatter its surface's states most.", "method": "Plane-wave PAW DFT in VASP, in r²SCAN, PBEsol and RPBE, at 450 eV, with the datasets H, Al and Ni, about 13 Å of vacuum and no dipole correction. The structure is r²SCAN's, and in PBEsol and RPBE it's scaled evenly to that method's own bulk volume, without being relaxed again. The self-consistent run, which gives the work function, has a Gaussian smearing of 0.06 eV, and k-points that span 60 Å or more. In its fixed potential we took the bands and their slopes at 192 k-points in r²SCAN. Our own script then continued each level linearly across its cell of that mesh, found the chemical potential at 300 K, and averaged the number of open channels over the electrons' energies. The bulk's values are calculated likewise, along the same direction. The nominal thickness is that of a layer that holds the conductor's atoms at the bulk's mean volume for an atom. The adsorption energy is over the bare film and half of a molecule of H2, at 0 K and with no zero-point energy, so a negative one binds. 1 fΩ m² is 10⁻¹⁵ Ω m², and one quantum is 77.5 µS.", "structure_found_by": "It's a flat cut through the crystal. It keeps r²SCAN's bulk lattice along its plane, in the shortest repeat. PBEsol relaxed all its atoms, both as cut and from a shaken start with no symmetry. The shaken one ended no lower, to within 9 meV, so r²SCAN then relaxed the other. Longer repeats and other packings weren't searched, so it needn't be the lowest form, and a real film might reconstruct or break up. One H atom in each repeat was then set on the upper face at 6 places in turn, and the whole film was shaken and relaxed in PBEsol. Those ended up to 1.02 eV apart, and r²SCAN relaxed the lowest, in any symmetry that it nearly had and that cost it no energy. It did the same for the next that was over 0.02 eV higher, and this is the lower of the two. Other coverages, other orders and starts beneath the face weren't tried. The cover has one atom in each repeat of the bare film, or 8.6 per nm². It's perfectly ordered, so it changes the bands but scatters nothing. Its atoms lie 2.9 Å apart, in rows that are 4.0 Å apart and run at 0° to [001] and 90° to [1-10]. r²SCAN's relaxation has 0.1 eV of smearing, and k-points that span 40 Å or more. With those it also tried a start with parallel moments and one with mixed signs. No moment of 0.1 μB stayed that lowers the cell by 3 meV, so the final runs start with no spin.", "tests": "Our sums gave free electrons' exact conductance within 1% in one, two and three dimensions, but they can miscount at a node or a small gap, usually upwards, unless the mesh there is very fine. Several metals' bulk conductances are within about 1% of those that a second code, our DFT code, gave by another method, and CoSi's and CuAl2's within 3%. A finer mesh moved most tested bulks' by at most about 1%. In seven films, of Cu, Ru, Mo, NiAl, MoP, CoSi and NbAs, a cutoff of 600 eV, 5 Å more vacuum, denser k-points or a finer mesh for the bands moved r²SCAN's conductance by at most 1.1%, its excess energy by 0.4% and its work function by 0.03 eV (0.7%). ", "lab_check": "The conductance hasn't been checked against measurements. The work functions missed our check, on 24 clean faces of ten elements, in films of 1.5 nm or more, against Derry, Kern and Worth's recommended values (as arXiv:1902.07811 quotes them). On average r²SCAN's were 0.28 eV (5.9%) off, PBEsol's 0.20 eV (4.2%) and RPBE's 0.41 eV (8.7%), mostly too low, where our mark was 5%. Their changes between faces were 38 to 43% off, against a mark of 35%, though about 89% had the right sign.", "results": {"r²SCAN": {"ballistic_conductance_along": {"[001]": {"in_quanta_of_2e2_over_h_per_nm_of_width": 32.6, "per_area_of_the_cross_section_per_fOhm_m2": 0.832, "the_bulk's_per_fOhm_m2": 0.988, "over_the_bulk's": 0.842, "over_the_bare_film's": 0.883, "quanta_with_the_chemical_potential_shifted_by_eV": {"-0.2": 33.7, "-0.1": 33.9, "+0.1": 31.6, "+0.2": 28.8}, "conductivity_over_the_bulk's_if_all_states_had_one_lifetime": 0.692}, "[1-10]": {"in_quanta_of_2e2_over_h_per_nm_of_width": 27.5, "per_area_of_the_cross_section_per_fOhm_m2": 0.703, "the_bulk's_per_fOhm_m2": 1.03, "over_the_bulk's": 0.684, "over_the_bare_film's": 0.786, "quanta_with_the_chemical_potential_shifted_by_eV": {"-0.2": 26.7, "-0.1": 26.5, "+0.1": 28.1, "+0.2": 27.5}, "conductivity_over_the_bulk's_if_all_states_had_one_lifetime": 0.546}}, "density_of_states_at_the_chemical_potential_per_eV_and_atom_of_the_conductor": 0.385, "the_bulk's_density_of_states": 0.391, "mean_of_the_two_faces'_work_functions_eV": 4.6, "adsorption_energy_eV_per_atom": -0.39}, "PBEsol": {"lengths_scaled_by": 1.0003, "ballistic_conductance_along": {"[001]": {"in_quanta_of_2e2_over_h_per_nm_of_width": 32.8, "per_area_of_the_cross_section_per_fOhm_m2": 0.837, "the_bulk's_per_fOhm_m2": 0.995, "over_the_bulk's": 0.842, "over_the_bare_film's": 0.875, "quanta_with_the_chemical_potential_shifted_by_eV": {"-0.2": 34.2, "-0.1": 34.4, "+0.1": 32.2, "+0.2": 29.5}, "conductivity_over_the_bulk's_if_all_states_had_one_lifetime": 0.703}, "[1-10]": {"in_quanta_of_2e2_over_h_per_nm_of_width": 28.2, "per_area_of_the_cross_section_per_fOhm_m2": 0.72, "the_bulk's_per_fOhm_m2": 1.03, "over_the_bulk's": 0.698, "over_the_bare_film's": 0.793, "quanta_with_the_chemical_potential_shifted_by_eV": {"-0.2": 27.1, "-0.1": 26.9, "+0.1": 28.7, "+0.2": 27.8}, "conductivity_over_the_bulk's_if_all_states_had_one_lifetime": 0.565}}, "density_of_states_at_the_chemical_potential_per_eV_and_atom_of_the_conductor": 0.397, "the_bulk's_density_of_states": 0.401, "mean_of_the_two_faces'_work_functions_eV": 4.62, "adsorption_energy_eV_per_atom": -0.51}, "RPBE": {"lengths_scaled_by": 1.0186, "ballistic_conductance_along": {"[001]": {"in_quanta_of_2e2_over_h_per_nm_of_width": 32.6, "per_area_of_the_cross_section_per_fOhm_m2": 0.816, "the_bulk's_per_fOhm_m2": 0.966, "over_the_bulk's": 0.845, "over_the_bare_film's": 0.881, "quanta_with_the_chemical_potential_shifted_by_eV": {"-0.2": 33.6, "-0.1": 33.1, "+0.1": 31.2, "+0.2": 29.0}, "conductivity_over_the_bulk's_if_all_states_had_one_lifetime": 0.693}, "[1-10]": {"in_quanta_of_2e2_over_h_per_nm_of_width": 27.7, "per_area_of_the_cross_section_per_fOhm_m2": 0.695, "the_bulk's_per_fOhm_m2": 0.997, "over_the_bulk's": 0.698, "over_the_bare_film's": 0.786, "quanta_with_the_chemical_potential_shifted_by_eV": {"-0.2": 27.2, "-0.1": 27.6, "+0.1": 28.1, "+0.2": 28.7}, "conductivity_over_the_bulk's_if_all_states_had_one_lifetime": 0.557}}, "density_of_states_at_the_chemical_potential_per_eV_and_atom_of_the_conductor": 0.427, "the_bulk's_density_of_states": 0.425, "mean_of_the_two_faces'_work_functions_eV": 4.45, "adsorption_energy_eV_per_atom": -0.16}}, "agreement_on_the_conductance_per_area": {"[001]": {"range_across_methods_as_percent_of_their_mean": 3, "it_is": "below the bulk's in every method"}, "[1-10]": {"range_across_methods_as_percent_of_their_mean": 3, "it_is": "below the bulk's in every method"}}, "inside_the_film": {"about": "In r²SCAN. The shares of the conductance along [001] weigh each state by its projections on the atoms' spheres, which favour d orbitals.", "layers": 15, "spacings_of_the_top_layers_in_the_bulk_and_here_A": [[2.023, 2.013], [2.023, 2.044], [2.023, 2.021]], "the_cover": {"atoms_per_nm2": 8.6, "height_over_the_conductor's_highest_atom_A": 0.9, "bonds_within_1.25_times_its_shortest_A": {"Ni": [1.71, 1.71], "Al": [2.04]}, "percent_of_the_conductance": 0.1}, "percent_of_the_conductance_by_layer_from_the_top": [["AlNi", 4.3], ["AlNi", 6.0], ["AlNi", 6.7], ["AlNi", 6.4], ["AlNi", 6.9], ["AlNi", 6.7], ["AlNi", 6.6], ["AlNi", 6.7], ["AlNi", 6.8], ["AlNi", 6.7], ["AlNi", 6.3], ["AlNi", 6.7], ["AlNi", 7.1], ["AlNi", 7.2], ["AlNi", 8.8]], "surface_states": {"about": "States with over three quarters of their weight within 5 Å of the outermost atoms. We haven't tested which of them are topological.", "percent_of_the_conductance": 3, "percent_of_the_atoms_that_lie_there": 42}}, "structure_in_r²SCAN": {"repeat_A": [[2.8616, 0.0, 0.0], [0.0, 4.0469, 0.0]], "currents'_directions": {"[001]": [1.0, 0.0, 0.0], "[1-10]": [0.0, 1.0, 0.0]}, "atoms_A": [["Al", 1.433, 2.029, 7.395], ["Ni", 0.002, 0.006, 7.566], ["Al", 1.433, 0.006, 9.48], ["Ni", 0.002, 2.03, 9.509], ["Al", 1.433, 2.029, 11.518], ["Ni", 0.002, 0.006, 11.499], ["Al", 1.433, 0.005, 13.536], ["Ni", 0.002, 2.028, 13.539], ["Al", 1.433, 2.028, 15.561], ["Ni", 0.002, 0.005, 15.567], ["Al", 1.433, 0.005, 17.589], ["Ni", 0.002, 2.029, 17.584], ["Al", 1.433, 2.03, 19.612], ["Ni", 0.002, 0.007, 19.612], ["Al", 1.433, 0.009, 21.636], ["Ni", 0.002, 2.032, 21.64], ["Al", 1.433, 2.033, 23.664], ["Ni", 0.002, 0.009, 23.657], ["Al", 1.433, 0.012, 25.687], ["Ni", 0.002, 2.035, 25.686], ["Al", 1.433, 2.042, 27.707], ["Ni", 0.002, 0.019, 27.718], ["Al", 1.433, 0.022, 29.732], ["Ni", 0.002, 2.046, 29.731], ["Al", 1.433, 2.048, 31.774], ["Ni", 0.002, 0.021, 31.732], ["Al", 1.433, 0.038, 33.757], ["Ni", 0.002, 2.062, 33.838], ["Al", 1.433, 2.059, 35.817], ["Ni", 0.002, 0.029, 35.803], ["H", 1.433, 0.223, 36.713]]}, "run_times": ["r²SCAN relaxation of a bulk crystal, in VASP, 2 runs (2 atoms): 11 to 27 s each on 16 vCPUs (AMD EPYC).", "r²SCAN bands of a bulk crystal, in VASP (2 atoms): 209 s on 16 vCPUs (AMD EPYC).", "PBEsol relaxation of a bulk crystal, in VASP, 2 runs (2 atoms): 7 to 8 s each on 16 vCPUs (AMD EPYC).", "PBEsol bands of a bulk crystal, in VASP (2 atoms): 84 s on 16 vCPUs (AMD EPYC).", "RPBE relaxation of a bulk crystal, in VASP, 2 runs (2 atoms): 8 to 10 s each on 16 vCPUs (AMD EPYC).", "RPBE bands of a bulk crystal, in VASP (2 atoms): 85 s on 16 vCPUs (AMD EPYC).", "PBEsol relaxation of a film, in VASP, 10 runs (30 to 31 atoms): 127 to 2,565 s each on 32 vCPUs (AMD EPYC, Intel Xeon).", "r²SCAN relaxation of a film, in VASP, 3 runs (30 to 31 atoms): 1,006 to 1,286 s each on 32 vCPUs (Intel Xeon).", "r²SCAN single point of a film, in VASP, 7 runs (30 to 31 atoms): 1,281 to 2,668 s each on 32 vCPUs (AMD EPYC, Intel Xeon).", "r²SCAN bands of a film, in VASP, 2 runs (30 to 31 atoms): 2,099 to 2,396 s each on 32 vCPUs (AMD EPYC, Intel Xeon).", "r²SCAN single point of a bulk crystal, in VASP (2 atoms): 75 s on 16 vCPUs (AMD EPYC).", "PBEsol bands of a film, in VASP, 2 runs (30 to 31 atoms): 1,296 to 2,040 s each on 32 vCPUs (AMD EPYC, Intel Xeon).", "PBEsol single point of a bulk crystal, in VASP (2 atoms): 38 s on 16 vCPUs (AMD EPYC).", "RPBE bands of a film, in VASP, 2 runs (30 to 31 atoms): 1,051 to 2,543 s each on 32 vCPUs (AMD EPYC).", "RPBE single point of a bulk crystal, in VASP (2 atoms): 42 s on 16 vCPUs (AMD EPYC).", "r²SCAN relaxation of a molecule, in VASP, 2 runs (2 atoms): 26 to 31 s each on 16 vCPUs (AMD EPYC).", "r²SCAN single point of a molecule, in VASP (2 atoms): 12 s on 16 vCPUs (AMD EPYC).", "PBEsol single point of a film, in VASP (30 atoms): 579 s on 32 vCPUs (Intel Xeon).", "PBEsol relaxation of a molecule, in VASP, 2 runs (2 atoms): 6 to 11 s each on 16 vCPUs (AMD EPYC, Intel Xeon).", "PBEsol single point of a molecule, in VASP (2 atoms): 7 s on 16 vCPUs (AMD EPYC).", "RPBE single point of a film, in VASP (30 atoms): 451 s on 32 vCPUs (Intel Xeon).", "RPBE relaxation of a molecule, in VASP, 2 runs (2 atoms): 6 to 25 s each on 16 vCPUs (AMD EPYC).", "RPBE single point of a molecule, in VASP (2 atoms): 8 s on 16 vCPUs (AMD EPYC)."]}